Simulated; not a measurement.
{"formula": "HgPt2Se3", "space_group": "P-3m1", "property": "orbital make-up of the electronic states", "method": {"name": "r²SCAN, with Löwdin's projections of the states", "program": "our DFT code", "known_error": "In our tests on 61 crystals, our DFT code and VASP agreed within 0.05 eV on a centre and 1 point on a share nine times in ten, but another choice of orbitals often changes a share by 10 to 60% of itself, and typically moves a centre by 0.1 eV, or by 0.3 for an early metal's d and 0.7 for a metal's p."}, "notes": ["Our DFT code projects the states on free atoms' orbitals, made orthogonal by Löwdin's method, and our own script averages over energy, so counts and shares are approximate.", "A shell's centre is the mean energy of the middle 80% of its filled states, over all its element's atoms, and its marks are the means around their 10% and 90% points. Its count includes its share of the bonds, so a formally empty shell has one too.", "Energies are from the Fermi level, and states are counted down to −12 eV, or −17 for Hg 5d and Se 4p. A shell may have gaps between its marks, so its centre is a mean and needn't be a level. Weight in a distant band can pull a mark far out, and the centre too.", "Densities of states are of both spins, and are converged to about 5%, except beside narrow peaks and in dips. Those at the Fermi level are averaged over about 0.1 eV, so beside a steep edge they take in its tail.", "The rest of the states lies in shells that aren't named, such as most elements' outer s, or in no orbital, as between the atoms. Most metals' empty p shells aren't projected on, so their neighbours' counts and shares take in part of that weight.", "These states are calculated without spin–orbit coupling, which would split Hg 5d, Pt 5d and Se 4p."], "values": {"filled_shells": {"Hg 5d": {"electrons_per_atom": 10.0, "centre_eV": -6.91, "lower_mark_eV": -7.3, "upper_mark_eV": -5.8}, "Pt 5d": {"electrons_per_atom": 8.7, "centre_eV": -3.49, "lower_mark_eV": -5.9, "upper_mark_eV": -1.6}, "Se 4p": {"electrons_per_atom": 4.4, "centre_eV": -3.76, "lower_mark_eV": -6.6, "upper_mark_eV": -1.2}}, "states_at_the_fermi_level_per_eV_per_atom": 0.12, "mean_states_per_eV_per_atom_in_ranges_from_the_fermi_level": {"−1.5 to 0 eV": 0.48, "−0.3 to 0 eV": 0.21, "0 to 0.3 eV": 0.12, "0 to 1.5 eV": 0.27}, "shares_at_the_fermi_level_percent": {"Se 4p": 41, "Pt 5d": 25, "Hg 5d": 2, "the rest": 32}, "states_at_the_fermi_level_per_eV_per_atom_of_its_element": {"Hg 5d": 0.011, "Pt 5d": 0.088, "Se 4p": 0.095}}, "structure": {"cell": {"a": 7.433, "c": 5.399}, "sites": [["Hg", "2d", "1/3", "2/3", 0.3475], ["Pt", "1a", 0, 0, 0], ["Pt", "3e", 0.5, 0, 0], ["Se", "6i", 0.1723, 0.8277, 0.7639]], "relaxed_in": "r²SCAN", "starting_structure": "a calculated one from the Materials Project"}, "ground_state": {"method": "r²SCAN", "program": "our DFT code", "energy_above_hull_meV_per_atom": 0, "magnetic_order": "none"}, "notes_on_the_results": {"notes": ["Within 1.5 eV of the Fermi level the density of states, per eV and atom and averaged over about 0.1 eV, is highest (1.04) at −1.25 eV. Within 1.5 eV of the Fermi level it is lowest (0.061) at +0.05 eV."]}, "run_times": {"this_property": ["Our DFT code, r²SCAN single point with density of states (12 atoms, 252 k-points, 1,200-point k-mesh for the density of states): 26 s on 16 vCPUs (AMD EPYC)."]}}